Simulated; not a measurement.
{"formula": "CoIr2Pd", "space_group": "R-3m", "property": "Bader charges", "method": {"name": "r²SCAN, with Bader's analysis of the density", "program": "our DFT code", "known_error": "In our tests on over 100 crystals, our DFT code's and VASP's mean charges of an element differed by 0.01 e in the median, and by about 0.3 e at most, in perchlorates, where our DFT code's match a calculation with all the electrons."}, "notes": ["A Bader charge is not an oxidation state: in a salt it's usually smaller, and in an alloy it also counts how the atoms share the space.", "Our own script averages the atoms' charges, and gives any maximum of the density on a bond between two like atoms of a non-metal or metalloid to those atoms.", "Electrons between the atoms, as in an electride, count as an atom's unless the density has a maximum there.", "The values leave out spin–orbit coupling.", "The remaining notes are on the crystal's structure and ground state.", "r²SCAN puts the magnetic metals Cr, Fe and Co too low in energy beside many of their compounds, so one that has been made can seem unstable, most of all where that element is among its competing phases.", "r²SCAN can give a metal moments that are too large, or that the real one lacks, and can choose the wrong order."], "structure": {"cell": {"a": 2.693, "c": 26.155}, "sites": [["Co", "3a", 0, 0, 0], ["Ir", "6c", 0, 0, 0.2551], ["Pd", "3b", 0, 0, 0.5]], "relaxed_in": "r²SCAN", "starting_structure": "a calculated one from the Alexandria database"}, "values": {"mean_charges_e": {"Co": 0.47, "Ir": -0.25, "Pd": 0.03}, "mean_basin_volumes_Å3": {"Co": 10.0, "Ir": 15.5, "Pd": 13.7}}, "ground_state": {"method": "r²SCAN", "program": "our DFT code", "energy_above_hull_meV_per_atom": 71, "magnetic_order": "antiferromagnetic"}, "run_times": {"this_property": ["Our DFT code, r²SCAN single point with Bader charges (8 atoms, 2,700 k-points, spin-polarised): 63 s on 16 vCPUs (AMD EPYC)."]}}